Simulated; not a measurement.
{"material": "amorphous SiO₂/largely crystalline HfO₂ with an oxide layer of 75% Tb and 25% Ti", "family": "dipole layers between amorphous silica and largely crystalline hafnia", "design": {"dopant": "Ti", "codopant": "Tb", "share": 75}, "added_cations_1e14_per_cm2": {"Tb": 5.44, "Ti": 1.81}, "method": "Learned potentials made this structure. NEP89 quenched the two films, and PET-MAD relaxed them, and then, with every mass set to 25 u, melted the middle of the stack at 5000 K, held it at 3200 K for 4.5 ps, cooled it to 1400 K in 9 ps and then to 100 K, and relaxed it. r²SCAN in our DFT code at 500 eV (PAW, Γ point, dipole correction) then relaxed it for up to 12 steps, towards 0.12 eV/Å. Atoms tagged 0 stayed where the potentials put them, and those tagged 2 moved as one body. The undoped stacks' and crystalline oxides' values were calculated beforehand in our DFT code, with the same PAW files. A threshold shift is the vacuum step of a blank, which is the same stack with a layer of HfO₂, less this stack's. The learned potential is poor for open 4f shells, so it melted Y in place of Tb, and only the DFT relaxation tells the two apart. There Tb is trivalent, with its 4f electrons held in the core, so their levels are left out of the gap.", "check_against_measurements": "This method missed its check: for six elements, differences between mean shifts were 0.32 V off, where 0.25 was allowed and predicting no change gives 0.44. That supports a large change's direction, and not its size. The other quantities are unchecked. No measured shift was compared for Tb. Measured with Ti alone, in other stacks: about +0.25 V for 1 nm of its oxide (Maeng et al., Applied Physics Letters 96, 082905, 2010).", "limits": "There is no silicon channel, gate metal or fixed charge, and the layer was put at the interface by hand. The potentials have no explicit long-range electrostatics. PET-MAD's energies favour large dipoles more than r²SCAN's do, so it probably exaggerates differences between layers. The slab's free faces can set its gap. The melt's height is fixed by an assumed volume for each oxide, which the added thickness mostly repeats.", "note": "This is one small glass. Its step scatters from glass to glass by 0.6 to 1.2 V, depending on the layer, so only the mean of many is a prediction. A state's shares are as our DFT code divides it among the atoms, and another division would give other shares.", "caution": "Some of these results are doubtful; see the notes after them.", "zero_of_the_shifts": "The blank only adds HfO₂ to HfO₂, which should shift nothing, yet its vacuum step lies 0.26 ± 0.05 V from that of the stack with no layer, for an unknown cause. So the zero of these shifts is unsure by about that much, and those from the blank were mostly more negative than the measured ones. This layer's mean shift is negative from the blank and positive from the stack with no layer, so the calculation doesn't show which way it moves a threshold.", "threshold_shift_of_all_cells_V": {"mean": -0.257, "standard_error": 0.068, "cells": 128, "mean_from_the_stack_with_no_layer": 0.008}, "r2SCAN": {"vacuum_step_hafnia_less_silica_eV": -1.276, "slab_gap_eV": 3.173, "highest_filled_state_shares": {"O": 0.94, "Si": 0.0, "Hf": 0.05, "Ti": 0.0, "Tb": 0.0}, "lowest_empty_state_shares": {"O": 0.21, "Si": 0.01, "Hf": 0.02, "Ti": 0.75, "Tb": 0.02}, "threshold_shift_V": -0.35, "largest_force_left_eV_per_angstrom": 0.082, "dopants": {"Tb": {"effective_coordination_number": 5.34, "oxygen_bond_angstrom": 2.277, "share_of_its_oxygens_on_Si": 0.52, "share_of_its_oxygens_on_Hf": 0.62}, "Ti": {"effective_coordination_number": 3.94, "oxygen_bond_angstrom": 1.852, "share_of_its_oxygens_on_Si": 0.5, "share_of_its_oxygens_on_Hf": 0.25}}, "Si_O_Si_bridges": 38, "oxygens_on_one_Si": 20, "O_O_bonds": 0}, "structure_from_the_learned_potentials": {"cell_angstrom": [10.5, 10.5, 29.0], "elements": "O Si O O O O O O O O O O O Si Si Si O O Si Si O O O O Si Si O Si Si O Si O Si O O O O Si O Si Si O O O Si O O O O O Si O O O O O O O Si O Si O Si O O Si Si Si Si O O O O Hf O O O Hf O O O Hf O O Hf O O Hf Hf O O Hf O O O O Hf O O O O Hf Hf O Hf O Hf Hf O Hf O O O Hf O O Hf O O Hf O O O Hf Hf O Hf O O O O Hf Hf O O Hf O O O O O Hf O O Ti Tb O Tb Tb O Tb O O O O O O O O Tb Tb O O Ti O", "tags": "100110001110111100110010000011100110110001111101011010011110000111001100121121222111221122211111122121222221211212221121221121112212211221112221111111111111111111111", "positions_angstrom": [[7.218, 8.897, 11.746], [8.002, 7.991, 5.942], [7.133, 3.147, 7.313], [7.95, 6.547, 9.373], [1.319, 5.412, 10.456], [8.863, 3.274, 5.406], [6.727, 7.056, 5.556], [1.797, 2.548, 8.392], [7.132, 6.69, 15.104], [7.248, 10.492, 17.042], [0.017, 3.234, 10.29], [3.029, 1.208, 6.478], [9.058, 8.871, 9.776], [7.793, 9.63, 10.438], [1.052, 4.047, 11.266], [4.284, 9.436, 17.701], [7.755, 9.486, 5.281], [6.931, 1.698, 5.056], [5.076, 5.277, 11.603], [2.955, 8.869, 11.341], [6.109, 5.636, 7.688], [7.339, 0.576, 7.417], [0.438, 4.332, 12.762], [2.779, 5.827, 8.294], [5.842, 5.8, 6.101], [6.678, 1.872, 8.184], [9.803, 2.257, 7.861], [6.895, 0.259, 5.858], [5.085, 9.141, 9.26], [7.466, 4.533, 14.082], [7.159, 6.064, 13.562], [10.271, 7.116, 8.073], [10.006, 3.238, 6.543], [2.003, 10.211, 11.535], [6.069, 1.045, 12.038], [5.298, 10.439, 5.86], [6.061, 5.163, 10.307], [7.244, 1.723, 11.149], [10.113, 4.796, 6.988], [2.876, 5.554, 6.694], [8.895, 7.682, 8.732], [6.875, 2.276, 9.699], [7.821, 2.89, 12.062], [6.527, 9.856, 9.445], [0.142, 7.423, 15.898], [0.381, 1.335, 12.521], [8.03, 8.326, 7.527], [3.758, 5.9, 10.92], [1.516, 6.285, 6.109], [3.842, 7.408, 20.306], [0.412, 0.128, 11.4], [4.183, 9.732, 8.026], [8.374, 0.588, 10.852], [0.881, 2.665, 5.894], [4.234, 6.1, 5.971], [10.063, 9.441, 12.071], [9.539, 6.48, 16.802], [2.316, 7.85, 10.218], [2.572, 6.254, 9.886], [3.01, 3.944, 6.501], [10.464, 6.344, 6.65], [6.355, 4.455, 5.286], [4.367, 0.51, 7.064], [2.334, 3.05, 11.524], [0.345, 0.704, 9.861], [6.372, 6.23, 9.149], [2.219, 2.569, 6.812], [7.271, 3.165, 5.7], [0.362, 2.158, 9.117], [5.392, 7.553, 9.193], [9.401, 7.14, 5.644], [5.075, 1.674, 7.966], [7.704, 10.45, 20.008], [9.179, 10.091, 23.516], [2.708, 3.607, 19.486], [7.508, 7.567, 20.272], [5.679, 8.627, 22.122], [8.969, 6.578, 19.068], [2.179, 0.85, 21.936], [2.18, 3.375, 22.124], [7.43, 0.884, 23.891], [7.088, 1.816, 16.618], [9.12, 8.55, 18.332], [7.912, 4.852, 19.63], [7.428, 7.509, 22.412], [3.928, 6.135, 23.883], [7.902, 1.933, 14.795], [8.694, 8.614, 13.254], [2.18, 10.092, 23.517], [3.93, 8.943, 23.943], [9.177, 0.844, 21.933], [5.681, 7.363, 19.205], [5.682, 2.057, 18.285], [1.192, 8.122, 16.836], [3.531, 8.431, 12.751], [6.815, 4.129, 16.99], [6.316, 3.888, 18.902], [3.93, 0.885, 23.887], [2.18, 8.625, 22.125], [4.26, 7.816, 17.692], [5.68, 6.101, 21.93], [9.168, 3.154, 19.656], [3.929, 2.26, 22.416], [9.179, 3.37, 22.127], [5.679, 4.844, 23.512], [7.426, 3.694, 23.942], [3.928, 7.511, 22.414], [2.129, 1.246, 19.562], [7.428, 8.943, 23.939], [3.163, 5.404, 20.151], [9.87, 4.132, 15.328], [0.431, 3.692, 23.942], [8.471, 6.702, 12.88], [5.68, 10.093, 23.516], [9.181, 8.622, 22.124], [0.427, 6.133, 23.892], [5.935, 0.774, 19.828], [0.69, 10.2, 19.674], [9.183, 6.094, 21.931], [9.366, 9.486, 20.054], [2.174, 6.099, 21.933], [3.93, 3.694, 23.942], [0.42, 2.326, 20.25], [8.121, 5.176, 16.019], [0.429, 7.505, 22.417], [3.994, 1.545, 20.328], [1.473, 4.069, 17.984], [10.208, 4.688, 18.748], [0.43, 8.941, 23.944], [7.429, 6.136, 23.883], [1.899, 2.05, 17.661], [2.179, 4.843, 23.515], [7.428, 2.257, 22.417], [7.22, 2.502, 20.311], [2.06, 5.973, 18.715], [0.43, 2.257, 22.416], [5.679, 3.377, 22.122], [8.564, 2.483, 17.959], [3.78, 1.007, 13.582], [0.039, 7.539, 20.21], [5.682, 0.851, 21.935], [9.179, 4.842, 23.516], [0.427, 0.882, 23.888], [4.376, 10.178, 16.304], [2.294, 1.788, 12.849], [5.347, 9.647, 12.986], [4.821, 3.956, 12.423], [3.366, 1.557, 15.886], [5.981, 2.668, 13.615], [5.494, 9.498, 18.876], [7.739, 8.582, 16.451], [5.832, 6.309, 12.678], [0.755, 6.432, 14.755], [1.819, 2.631, 14.359], [5.297, 2.322, 15.623], [4.325, 9.5, 10.648], [2.077, 4.505, 16.159], [7.128, 9.276, 14.284], [9.622, 8.461, 15.122], [1.786, 8.248, 18.857], [9.372, 2.774, 13.5], [5.0, 5.331, 19.249], [7.136, 6.768, 17.847], [1.006, 4.637, 14.7], [3.017, 10.094, 18.525]]}, "structure_after_r2SCAN": {"cell_angstrom": [10.5, 10.5, 29.0], "elements": "O Si O O O O O O O O O O O Si Si Si O O Si Si O O O O Si Si O Si Si O Si O Si O O O O Si O Si Si O O O Si O O O O O Si O O O O O O O Si O Si O Si O O Si Si Si Si O O O O Hf O O O Hf O O O Hf O O Hf O O Hf Hf O O Hf O O O O Hf O O O O Hf Hf O Hf O Hf Hf O Hf O O O Hf O O Hf O O Hf O O O Hf Hf O Hf O O O O Hf Hf O O Hf O O O O O Hf O O Ti Tb O Tb Tb O Tb O O O O O O O O Tb Tb O O Ti O", "tags": "100110001110111100110010000011100110110001111101011010011110000111001100121121222111221122211111122121222221211212221121221121112212211221112221111111111111111111111", "positions_angstrom": [[7.237, 8.89, 11.738], [8.002, 7.991, 5.942], [7.133, 3.147, 7.313], [7.947, 6.552, 9.376], [1.295, 5.435, 10.427], [8.863, 3.274, 5.406], [6.727, 7.056, 5.556], [1.797, 2.548, 8.392], [7.077, 6.667, 15.107], [7.197, 10.45, 17.026], [0.01, 3.238, 10.285], [3.029, 1.208, 6.478], [9.068, 8.877, 9.769], [7.802, 9.634, 10.435], [1.042, 4.072, 11.246], [4.282, 9.377, 17.663], [7.755, 9.486, 5.281], [6.931, 1.698, 5.056], [5.051, 5.301, 11.6], [2.952, 8.871, 11.319], [6.109, 5.636, 7.688], [7.339, 0.576, 7.417], [0.445, 4.37, 12.741], [2.779, 5.827, 8.294], [5.842, 5.8, 6.101], [6.678, 1.872, 8.184], [9.803, 2.257, 7.861], [6.895, 0.259, 5.858], [5.095, 9.145, 9.255], [7.444, 4.529, 14.066], [7.131, 6.067, 13.563], [10.271, 7.116, 8.073], [10.006, 3.238, 6.543], [2.021, 10.227, 11.489], [6.071, 1.044, 12.02], [5.298, 10.439, 5.86], [6.032, 5.184, 10.306], [7.248, 1.726, 11.141], [10.113, 4.796, 6.988], [2.876, 5.554, 6.694], [8.895, 7.682, 8.732], [6.886, 2.28, 9.692], [7.815, 2.898, 12.054], [6.535, 9.861, 9.443], [0.139, 7.409, 15.907], [0.414, 1.351, 12.495], [8.03, 8.326, 7.527], [3.731, 5.928, 10.929], [1.516, 6.285, 6.109], [3.834, 7.32, 20.291], [0.429, 0.134, 11.388], [4.183, 9.732, 8.026], [8.379, 0.592, 10.856], [0.881, 2.665, 5.894], [4.234, 6.1, 5.971], [10.084, 9.456, 12.077], [9.517, 6.461, 16.765], [2.308, 7.865, 10.19], [2.561, 6.268, 9.874], [3.01, 3.944, 6.501], [10.464, 6.344, 6.65], [6.355, 4.455, 5.286], [4.367, 0.51, 7.064], [2.338, 3.091, 11.485], [0.338, 0.711, 9.851], [6.371, 6.236, 9.146], [2.219, 2.569, 6.812], [7.271, 3.165, 5.7], [0.361, 2.163, 9.11], [5.394, 7.558, 9.182], [9.401, 7.14, 5.644], [5.075, 1.674, 7.966], [7.675, 10.342, 20.061], [9.178, 9.995, 23.505], [2.707, 3.517, 19.467], [7.486, 7.462, 20.264], [5.678, 8.532, 22.112], [8.956, 6.504, 19.064], [2.178, 0.754, 21.925], [2.179, 3.28, 22.114], [7.429, 0.788, 23.881], [7.101, 1.776, 16.607], [9.071, 8.49, 18.343], [7.914, 4.77, 19.631], [7.428, 7.413, 22.402], [3.927, 6.039, 23.873], [7.912, 1.926, 14.789], [8.705, 8.609, 13.25], [2.179, 9.997, 23.507], [3.93, 8.847, 23.933], [9.176, 0.749, 21.922], [5.665, 7.287, 19.176], [5.69, 2.008, 18.28], [1.166, 8.088, 16.882], [3.492, 8.441, 12.742], [6.876, 4.049, 17.002], [6.32, 3.827, 18.9], [3.929, 0.789, 23.877], [2.179, 8.53, 22.114], [4.244, 7.753, 17.678], [5.679, 6.006, 21.92], [9.169, 3.074, 19.64], [3.928, 2.164, 22.406], [9.178, 3.275, 22.117], [5.679, 4.748, 23.502], [7.425, 3.599, 23.932], [3.927, 7.415, 22.404], [2.132, 1.179, 19.532], [7.427, 8.847, 23.929], [3.17, 5.3, 20.148], [9.869, 4.15, 15.304], [0.43, 3.596, 23.932], [8.462, 6.697, 12.911], [5.679, 9.998, 23.505], [9.18, 8.526, 22.114], [0.426, 6.037, 23.882], [5.936, 0.707, 19.809], [0.694, 10.124, 19.686], [9.182, 5.998, 21.921], [9.359, 9.413, 20.061], [2.173, 6.003, 21.923], [3.929, 3.598, 23.932], [0.425, 2.266, 20.235], [8.101, 5.158, 16.001], [0.428, 7.41, 22.407], [3.995, 1.47, 20.314], [1.463, 4.003, 17.965], [10.19, 4.615, 18.71], [0.429, 8.846, 23.933], [7.428, 6.04, 23.873], [1.879, 1.986, 17.638], [2.178, 4.747, 23.505], [7.427, 2.162, 22.407], [7.223, 2.424, 20.298], [2.067, 5.876, 18.72], [0.429, 2.161, 22.406], [5.678, 3.281, 22.111], [8.598, 2.347, 17.968], [3.803, 1.025, 13.558], [0.015, 7.457, 20.197], [5.681, 0.755, 21.925], [9.179, 4.746, 23.506], [0.426, 0.786, 23.877], [4.35, 10.102, 16.253], [2.324, 1.824, 12.803], [5.346, 9.634, 12.996], [4.802, 3.98, 12.421], [3.359, 1.519, 15.856], [5.97, 2.665, 13.608], [5.496, 9.434, 18.832], [7.732, 8.534, 16.458], [5.813, 6.335, 12.67], [0.795, 6.439, 14.767], [1.832, 2.651, 14.307], [5.3, 2.296, 15.635], [4.336, 9.487, 10.646], [2.07, 4.446, 16.149], [7.156, 9.27, 14.279], [9.637, 8.452, 15.119], [1.819, 8.171, 18.903], [9.389, 2.774, 13.482], [5.003, 5.26, 19.239], [7.122, 6.678, 17.828], [1.014, 4.646, 14.685], [3.029, 10.041, 18.503]]}, "notes_on_the_results": {"known_limit": "Where our DFT code holds a lanthanide's 4f shell in the core, it uses pslibrary's PAW files with an added f projector. That projector was set by agreement with VASP, so a repeat in VASP isn't wholly independent. "}, "run_times": ["melt and quench of 2 cells with the learned potential PET-MAD, 64 runs (165 atoms): 2,053 to 5,616 s each on 4 vCPUs (AMD EPYC, Intel Xeon).", "r²SCAN relaxation in our DFT code, 128 runs (165 atoms): 130 to 933 s each on 16 vCPUs (AMD EPYC, Intel Xeon).", "HSE06 single point in our DFT code, 4 runs (165 atoms): 661 to 766 s each on 16 vCPUs (AMD EPYC)."]}